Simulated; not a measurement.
{"formula": "Hf3TiSi4", "space_group": "Pm", "property": "surface energy and work function", "of": {"face": "(1 0 0)", "terminations": ["HfSi, with HfSi at 1.22 Å and TiSi at 2.58 Å beneath it as cut", "Hf, with Si at 0.11 Å beneath it as cut"]}, "method": {"name": "r²SCAN on a slab", "program": "dft", "known_error": "In our r²SCAN tests, work functions were 0.2 eV too low on average and up to 0.7 (37 faces of 16 crystals), and five elements' mean surface energies within 21% of measurement; compounds' are untested."}, "notes": ["The surface stress is rough: in our test on one face of a metal, it went from 0.8 to 1.9 N/m with the mesh and the thickness.", "The cut breaks 19.7 Hf–Si (2.65 to 2.87 Å), 15.8 Hf–Hf (3.30 to 3.35 Å), 7.9 Hf–Ti (3.37 Å), 7.9 Si–Si (2.45 Å) and 3.9 Ti–Si (2.80 Å) bonds per nm², for the two new faces together.", "The slab's two sides differ, so its energy and stress are their means, and any pair of numbers is in the order of the terminations.", "The slab is bare and stoichiometric. A learned potential (PET-OMat) chose its cut and starting positions, from which r²SCAN relaxed it, with its middle held. A reconstruction may have been missed, and no other thickness was tried.", "The values leave out spin–orbit coupling."], "values": {"mean_surface_energy_J_per_m2": 2.0, "work_function_eV": [3.66, 3.78], "mean_tensile_surface_stress_averaged_over_directions_N_per_m": 1.3, "outer_atoms_move_out_from_slab_middle_A": [{"Hf": -0.14, "Si": 0.01}, {"Hf": -0.13}]}, "structure": {"cell": {"a": 5.18, "b": 3.734, "c": 6.791, "beta": 90.43}, "sites": [["Hf", "1a", 0, 0, 0], ["Hf", "1a", 0.2456, 0, 0.4992], ["Hf", "1b", 0.499, 0.5, 0.8507], ["Ti", "1b", 0.7484, 0.5, 0.3504], ["Si", "1a", 0.5194, 0, 0.1404], ["Si", "1a", 0.7334, 0, 0.6218], ["Si", "1b", 0.0082, 0.5, 0.7144], ["Si", "1b", 0.2336, 0.5, 0.2207]], "relaxed_in": "r²SCAN", "starting_structure": "a calculated one from the Open Quantum Materials Database", "slab": {"atoms": 24, "thickness_A": 15.5, "surface_cell": {"a": 3.73, "b": 6.79, "gamma": 90.0}}}, "ground_state": {"method": "r²SCAN", "program": "dft", "energy_above_hull_meV_per_atom": 15, "magnetic_order": "none"}, "notes_on_the_results": {"notes": ["Another cut of this face gives 1.94 J/m², as the mean of its two sides."]}, "run_times": {"this_property": ["The learned potential PET-OMat, first guess at the structure, which DFT may not use (8 atoms): 6 s on 4 vCPUs (AMD EPYC).", "The learned potential PET-OMat, screening and relaxations of candidate slabs, 3 runs (at most 112 atoms): from 37 s (1 face) to 5.5 min (15 faces) on 16 vCPUs, summing to 7.0 min.", "r²SCAN relaxation in a fixed cell, 5 runs (cell with vacuum): from 21 s (16 atoms, 70 k-points, 6 steps) to 2.0 min (24 atoms, 60 k-points, 5 steps) on 16 vCPUs, summing to 4.9 min.", "r²SCAN single point, 9 runs: from 22 s (8 atoms, 1,650 k-points) to 86 s (40 atoms, 66 k-points, cell with vacuum) on 16 vCPUs, summing to 6.3 min.", "Together these used 4.9 vCPU-hours.", "These runs were for 5 cuts of its faces together."]}}